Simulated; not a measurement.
{"formula": "Sr2LaInTe4", "space_group": "P2/m", "property": "infrared spectrum", "method": {"name": "r²SCAN+rVV10, from the harmonic vibrations at Γ and the Born charges, with the response to a field in r²SCAN", "program": "dft", "known_error": "In our tests of r²SCAN on 200 measured infrared and Raman lines of 41 crystals, half of the frequencies were within 1.6% and nine in ten within 7%, soft ones worst, but no intensity was compared with a measurement."}, "notes": ["By symmetry, the optical modes are 4Ag + 2Bg, seen in Raman spectra alone; and 5Au + 10Bu, seen in infrared spectra alone.", "Only a few kinds of bond are examined in naming a mode's motion, so it may also stretch others.", "The lines are at their harmonic, transverse frequencies. Stability away from Γ wasn't calculated. Intensities are areas, averaged over directions and for a mole of the formula as it's written. A relative one has the largest as 100, and is null where symmetry forbids the line. Brackets give the direction of the field that is absorbed. Only the main shares of the kinetic energy are given.", "The values leave out spin–orbit coupling."], "caution": "Some of these results are doubtful; see the notes after them.", "structure": {"cell": {"a": 7.955, "b": 4.69, "c": 8.268, "beta": 108.88}, "sites": [["Sr", "1a", 0, 0, 0], ["Sr", "1f", 0, 0.5, 0.5], ["La", "1e", 0.5, 0.5, 0], ["In", "1g", 0.5, 0, 0.5], ["Te", "2m", 0.2581, 0, 0.758], ["Te", "2n", 0.2532, 0.5, 0.24]], "relaxed_in": "r²SCAN+rVV10", "starting_structure": "a calculated one from the Alexandria database"}, "values": {"infrared_active_lines": 15, "strongest_line_cm-1": null}, "ground_state": {"method": "r²SCAN+rVV10", "program": "dft", "energy_above_hull_meV_per_atom": 94, "magnetic_order": "none"}, "notes_on_the_results": {"notes": ["In r²SCAN+rVV10 the gap is only 0.15 eV, under the 0.3 eV that we ask of an infrared spectrum. So the spectrum's numbers are only as calculated, and none but the number of lines counts as a value.", "The second strongest line, at 111 cm⁻¹, is 83% as strong as the strongest, so a small error could make them change places.", "The Born charges, as means over directions and each element's atoms, are 2.49 for Sr, 3.68 for La, 2.19 for In and −2.71 for Te. A line's dipole needn't follow from the mean Born charges, since their principal values run from 1.73 to 2.98 for Sr, from 1.46 to 2.78 for In and from −3.53 to −2.00 for Te.", "The remaining notes are on the crystal's structure and ground state.", "In r²SCAN+rVV10, a gap as narrow as this crystal's is often half the real one, or less."]}, "run_times": {"this_property": ["r²SCAN+rVV10 finite-difference Γ-point phonons with their ground state (8 atoms, 140 k-points): 59 s on 16 vCPUs (AMD EPYC).", "r²SCAN DFPT permittivity and Born charges with their ground state (8 atoms, 140 k-points, further k-points of its own for the field's response): 70 s on 16 vCPUs (Intel Xeon).", "Together these used 34 vCPU-minutes."]}}